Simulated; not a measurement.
{"formula": "Rb5SbO4F2", "space_group": "Amm2", "property": "effective masses", "method": {"name": "r²SCAN without spin–orbit coupling or phonons, as the bare bands' conductivity masses, averaged over each edge's carriers at 300 K", "program": "The DFT code and BoltzTraP2 26.3.1", "known_error": "We have no test on bands as narrow as its holes', whose masses depend strongly on the functional, and whose real carriers often hop as small polarons, while in our tests the electrons' masses of 12 semiconductors were 8% off HSE06's."}, "notes": ["A carrier's mass is the harmonic mean over directions.", "The distance to the next band is the least at one k-point, among the states within 0.1 eV of the edge.", "Values are capped at 50 mₑ. A heavier mass is only rough, and the interpolation's noise can make it far too light.", "The remaining notes are on the crystal's structure and ground state.", "The gap in r²SCAN is typically 20 to 30% too narrow, by our tests."], "structure": {"cell": {"a": 8.074, "b": 10.349, "c": 6.592}, "sites": [["Rb", "2a", 0, 0, 0], ["Rb", "8f", 0.2597, 0.1835, 0.4898], ["Sb", "2b", 0.5, 0, -0.0038], ["O", "4c", 0.3107, 0, 0.1645], ["O", "4e", 0.5, 0.1467, 0.8254], ["F", "4d", 0, 0.2145, 0.754]], "relaxed_in": "r²SCAN", "starting_structure": "a calculated one from the Alexandria database"}, "values": {"electron_mass_mₑ": 0.56, "electron_masses_by_direction_mₑ": {"along b": 0.52, "along c": 0.56, "along a": 0.59}, "electron_density_of_states_mass_mₑ": 0.55, "effective_density_of_conduction_states_at_300_K_per_cm3": 1e+19, "conduction_bottom_at": "Γ", "distance_to_the_next_conduction_band_eV": 2.07, "hole_mass_mₑ": 5.2, "hole_masses_by_direction_mₑ": {"along a": 1.8, "along b": "over 50", "along c": "over 50"}, "hole_density_of_states_mass_mₑ": 12, "effective_density_of_valence_states_at_300_K_per_cm3": 1e+21, "valence_top_at": "Γ", "distance_to_the_next_valence_band_eV": 0.02}, "ground_state": {"method": "r²SCAN", "program": "dft", "energy_above_hull_meV_per_atom": 19, "magnetic_order": "none"}, "notes_on_the_results": {"notes": ["Holes, whose edge lies at Γ: 1.77 mₑ along a, 130 along b and 190 along c, with a harmonic mean of 5.19. Their density-of-states mass, with all bands and valleys, is 11.7 mₑ. At the edge's own wavevector, the next band lies 0.11 eV lower. Among the states within 0.1 eV of the edge, that vertical distance falls to about 0.02 eV."]}, "run_times": {"this_property": ["r²SCAN single point with band energies (12 atoms, 45 k-points, bands at 42 k-points): 19 s on 4 vCPUs (Intel Xeon).", "r²SCAN single point with band energies, 4 runs (12 atoms, 45 k-points): from 13 s to 41 s (both of those: bands at 320 k-points) on 16 vCPUs, summing to 1.7 min.", "BoltzTraP2, band interpolation and Boltzmann transport (12 atoms, 6 bands, 503 irreducible k-points): 6 s on 4 vCPUs (AMD EPYC).", "Together these used 28 vCPU-minutes."]}}